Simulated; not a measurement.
{"formula": "LiZrRhGe", "space_group": "F-43m", "property": "relaxed structure and formation energy", "method": {"name": "r²SCAN", "program": "dft", "known_error": "On alloys and other crystals with few anions or none in our tests, it missed measured formation enthalpies by 0.05 eV per atom and volumes by 1.5% on average. Its competing phases and elements may have used any of our builds. Put on one zero, their energies agreed within 0.13 meV per atom in nine of ten, but about one magnetic run in fifty ended in another state."}, "notes": ["A learned potential took the relaxation's first steps, and DFT finished it. No distortion of lower symmetry was looked for, except any that an order of spins or orbitals brings, so the crystal may be unstable against one.", "The hull is built from a list of measured and predicted phases of these elements, in the same method. Most of those were relaxed by a learned potential and then loosely by DFT, which in a few left the potential's cell as it was.", "In our tests the cohesive energies of 22 transition metals missed by 0.4 eV per atom on average, and a compound carries its elements' errors in proportion.", "Our list of phases has no other structure of this formula, so none was compared.", "In an intermetallic compound, boride, carbide or silicide of a transition metal, the gap in r²SCAN can be too wide as well as too narrow."], "values": {"formation_energy_eV_per_atom": -0.815, "energy_above_hull_meV_per_atom": 0, "cohesive_energy_eV_per_atom": 4.96, "band_gap_eV": 1.73, "gap_is_direct": false, "least_direct_gap_eV": 2.15, "density_g_per_cm3": 7.54, "volume_Å3_per_atom": 15.06, "magnetic_order": "none", "dimensions_of_bonding": 3, "is_polar": false, "nearest_neighbours_Å": {"Li–Ge": 2.69, "Li–Zr": 2.69, "Zr–Rh": 2.69}, "neighbours": {"Li": "4 Zr at 2.69 Å, 4 Ge at 2.69 Å and 6 Rh at 3.11 Å", "Zr": "4 Rh at 2.69 Å, 4 Li at 2.69 Å and 6 Ge at 3.11 Å", "Rh": "4 Zr at 2.69 Å, 4 Ge at 2.69 Å and 6 Li at 3.11 Å", "Ge": "4 Li at 2.69 Å, 4 Rh at 2.69 Å and 6 Zr at 3.11 Å"}, "lowest_mixture_of_other_formulas": [{"formula": "ZrRhGe", "space_group": "Pnma", "share_of_atoms": 0.55, "formation_energy_eV_per_atom": -1.005, "structure_is_from": "the Materials Project"}, {"formula": "Li15Ge4", "space_group": "I-43d", "share_of_atoms": 0.317, "formation_energy_eV_per_atom": -0.357, "structure_is_from": "the Materials Project"}, {"formula": "ZrRh", "space_group": "Pnma", "share_of_atoms": 0.133, "formation_energy_eV_per_atom": -0.871, "structure_is_from": "the Materials Project"}], "energy_above_that_mixture_meV_per_atom": -33}, "structure": {"cell": {"a": 6.223}, "sites": [["Li", "4a", 0, 0, 0], ["Zr", "4c", 0.25, 0.25, 0.25], ["Rh", "4b", 0.5, 0.5, 0.5], ["Ge", "4d", 0.75, 0.75, 0.75]], "relaxed_in": "r²SCAN", "before_relaxation": {"source": "a calculated one from the Open Quantum Materials Database", "space_group": "F-43m", "cell": {"a": 6.258}, "sites": [["Li", "4a", 0, 0, 0], ["Zr", "4c", 0.25, 0.25, 0.25], ["Rh", "4b", 0.5, 0.5, 0.5], ["Ge", "4d", 0.75, 0.75, 0.75]]}}, "notes_on_the_results": {"notes": ["The formation energy is relative to bcc Li, ω-Zr (lower in r²SCAN than its usual form), fcc Rh and diamond Ge.", "No moments survive from a start with parallel spins.", "The band gap is indirect, from L to X. The least direct gap lies at W."]}, "run_times": {"relaxation_and_ground_state": ["The learned potential PET-MAD, first guess at the structure, which DFT may not use (4 atoms): 10 s on 4 vCPUs (Intel Xeon).", "r²SCAN single point, 2 runs (4 atoms): 3 s (9×9×9 k-mesh) and 5 s (5×5×5 k-mesh, spin-polarised) on 4 vCPUs (AMD EPYC).", "r²SCAN relaxation (4 atoms, 5×5×5 k-mesh, 4 steps): 4 s on 4 vCPUs (AMD EPYC).", "r²SCAN single point with band energies, 2 runs (4 atoms, 5×5×5 k-mesh): 4 s (bands at 47 k-points) and 4 s (bands at 12 k-points) on 4 vCPUs (AMD EPYC).", "Together these used 2.0 vCPU-minutes."]}}